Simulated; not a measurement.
{"formula": "La2CoScO6", "space_group": "Fm-3m", "property": "dielectric response", "method": {"name": "r²SCAN+U (U = 2.3 eV on Co) perturbation theory, at 0 K", "program": "dft", "known_error": "In our tests against measurements, in r²SCAN without a U, electronic permittivities over 5, in transition metals' compounds, were typically 16% too high (12 crystals)."}, "notes": ["The indices and the reflectance, at normal incidence, hold well below the gap and above the vibrations, and the polarisability is by Clausius and Mossotti's relation.", "Tensors have x along a and y in the plane of a and b, and a Born tensor is that of the atom at its site's listed position, with a row for each direction of the field.", "The listed frequencies are harmonic, at Γ and transverse, with each degenerate set given once, and a negative one is imaginary. Stability away from Γ wasn't calculated.", "The remaining notes are on the crystal's structure and ground state.", "In a compound of low-spin Fe, Co or Ni without moments, the gap in r²SCAN+U can be too wide as well as too narrow."], "caution": "Some of these results are doubtful; see the notes after them.", "values": {"static_permittivity": null, "electronic_permittivity": 5.61, "ionic_permittivity": null, "refractive_index": 2.37, "principal_refractive_indices": [2.368, 2.368, 2.368], "birefringence": 0.0, "reflectance_below_the_gap": 0.165, "electronic_polarisability_Å3_per_formula_unit": 17.2, "static_permittivity_tensor": null, "electronic_permittivity_tensor": [[5.61, 0, 0], [0, 5.61, 0], [0, 0, 5.61]], "born_charges_e": [{"site": "La", "mean": 4.42}, {"site": "Co", "mean": 2.26}, {"site": "Sc", "mean": 4.41}, {"site": "O", "mean": -2.59, "tensor": [[-3.45, 0, 0], [0, -2.16, 0], [0, 0, -2.16]]}], "infrared_active_frequencies_cm-1": [75, 347, 435, 655], "permittivity_that_each_adds": null, "other_optical_frequencies_cm-1": [-199, 95, 253, 397, 673, 812], "highest_polar_longitudinal_frequency_cm-1": 763}, "structure": {"cell": {"a": 7.802}, "sites": [["La", "8c", 0.25, 0.25, 0.25], ["Co", "4a", 0, 0, 0], ["Sc", "4b", 0.5, 0.5, 0.5], ["O", "24e", 0.2408, 0, 0]], "relaxed_in": "r²SCAN+U (U = 2.3 eV on Co)", "starting_structure": "a calculated one from the Alexandria database"}, "ground_state": {"method": "r²SCAN+U", "program": "dft", "energy_above_hull_meV_per_atom": 44, "magnetic_order": "none"}, "notes_on_the_results": {"notes": ["The static permittivity is too unsure to count as a result. A vibration at Γ is imaginary, at 199i cm⁻¹, so in r²SCAN+U the crystal would distort, unless zero-point motion or heat holds it. The ions' response holds only at a minimum. Moving the atoms along the vibration at 199i cm⁻¹ would lower the space group to I4/m, R-3 or C2/m, or further, depending on how its components are combined. As calculated, the static permittivity would be 87.9.", "The lowest optical vibration's kinetic energy is 100% O, and the highest one's 100% O.", "The structure's symmetry forbids piezoelectricity.", "The remaining notes are on the crystal's structure and ground state.", "The crystal lies 44 meV per atom above another structure of this formula, one from our own calculations in space group P2_1/c."]}, "run_times": {"this_property": ["r²SCAN+U DFPT Γ-point phonons, permittivity and Born charges with their ground state (10 atoms, 4×4×4 k-mesh, further k-points of its own for the field's response): 48 s on 4 vCPUs (Intel Xeon)."]}}